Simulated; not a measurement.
{"formula": "C12H12HoNaO12", "space_group": "C222_1", "property": "band gap under pressure", "method": {"name": "r²SCAN+rVV10, from cells of slightly less and more volume with the shape and atoms relaxed, at 0 K", "program": "our DFT code", "known_error": "In our tests of r²SCAN on nine mostly stiff crystals without moments, the gap's dE/d ln V was on average 1.0 eV from the measured one and its dE/dP 7 meV per GPa, though a soft crystal's error per GPa can be many times that; none of those tests used our PAW files with 4f in the core."}, "notes": ["Its molecules, chains or layers are only weakly bound to one another, so the modulus, and any slope per GPa, is rough.", "With 4f held in the core, the band edges are those of the other electrons, and the real crystal may have a 4f level between them.", "The remaining notes are on the crystal's structure and ground state.", "Ho is calculated as trivalent, with its 4f electrons held in the core, so their moment and levels are left out. Its PAW file is pslibrary's, regenerated with an added f projector that was set by agreement with VASP.", "The gap in r²SCAN+rVV10 is usually too narrow, but the 4f levels that are left out, above all Pr's and Tb's, can really lie inside a wide gap, and make the real one narrower still."], "caution": "Some of these results are doubtful; see the notes after them.", "structure": {"cell": {"a": 6.774, "b": 30.247, "c": 7.364}, "sites": [["Na", "4b", 0, 0.1421, 0.25], ["Ho", "4b", 0, 0.6957, 0.25], ["H", "8c", 0.1204, 0.1037, 0.5957], ["H", "8c", 0.1101, 0.3499, 0.3855], ["H", "8c", 0.1081, 0.0983, 0.912], ["H", "8c", 0.2232, 0.2919, 0.2287], ["H", "8c", 0.1841, 0.0302, 0.7612], ["H", "8c", 0.1841, 0.0521, 0.2433], ["C", "4b", 0, 0.4155, 0.25], ["C", "4b", 0, 0.4648, 0.25], ["C", "4b", 0, 0.5567, 0.25], ["C", "4b", 0, 0.6056, 0.25], ["C", "8c", 0.0918, 0.2869, 0.3124], ["C", "8c", 0.1093, 0.2434, 0.4128], ["C", "8c", 0.1787, 0.4663, 0.7458], ["C", "8c", 0.1783, 0.488, 0.2561], ["O", "8c", 0.0098, 0.1007, 0.5134], ["O", "8c", 0.0439, 0.242, 0.5714], ["O", "8c", 0.0769, 0.3209, 0.445], ["O", "8c", 0.1595, 0.3952, 0.2847], ["O", "8c", 0.1617, 0.3732, 0.7556], ["O", "8c", 0.1848, 0.2108, 0.331]], "relaxed_in": "r²SCAN+rVV10", "starting_structure": "a measured one from the Crystallography Open Database"}, "values": {"gap_slope_with_pressure_meV_per_GPa": -103, "gap_slope_with_log_volume_eV": 3.87, "least_direct_gap_slope_with_log_volume_eV": 3.87, "hydrostatic_bulk_modulus_GPa": 37.6}, "ground_state": {"method": "r²SCAN+rVV10", "program": "our DFT code", "energy_above_hull_meV_per_atom": 132, "band_gap_eV": 3.04, "magnetic_order_without_4f_moments": "none"}, "notes_on_the_results": {"notes": ["With 2% less and more volume (steps of 0.02 in ln V), and the shape and atoms relaxed, the pressure changes by +0.79 and −0.71 GPa, which is a bulk modulus of 37.6 GPa. Each 1% of volume changes a by 0.43%, b by 0.12% and c by 0.45%.", "The r²SCAN+rVV10 gap changes by −79 meV when squeezed and by +76 meV when stretched, so dE/d ln V is 3.87 eV and dE/dP is −102.8 meV per GPa.", "The gap stays direct, so the least direct gap has nearly the same slope.", "Its elastic constants didn't settle whether the structure is mechanically stable, and these results are for it with its symmetry kept."]}, "run_times": {"this_property": ["Our DFT code, r²SCAN+rVV10 relaxation in a fixed cell, 6 runs (76 atoms, 60 k-points): from 27 s (1 step) to 6.1 min (9 steps) on 16 vCPUs, summing to 13 min.", "Our DFT code, r²SCAN+rVV10 single point with band energies, 3 runs (76 atoms, bands at 24 k-points): from 17 s to 42 s (both of those: 15 k-points) on 16 vCPUs, summing to 78 s.", "Together these used 3.9 vCPU-hours."]}}